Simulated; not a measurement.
{"formula": "AgCuAl2Te4", "space_group": "I-4", "property": "electric field gradients and quadrupole couplings", "method": {"name": "r²SCAN+rVV10", "program": "dft", "known_error": "In our tests on 74 crystals, 83 quadrupole couplings of various elements lay typically 10% from the measured ones, and within 25% four times in five, though small ones can be far off."}, "notes": ["The gradients are for atoms at rest. Vzz is the tensor's principal value of largest size. A coupling is the size of eQVzz/h, for the isotope's tabulated quadrupole moment Q (Stone, IAEA, INDC(NDS)-0833, 2021). A site's number counts its element's sites in the structure's order.", "Spin–orbit coupling is left out, which can move the gradients at and beside Te. In our tests it moved some heavy elements' by next to nothing, and Bi's in Bi₂Se₃ by over half.", "The remaining notes are on the crystal's structure and ground state.", "r²SCAN+rVV10 puts Cu's and Ag's filled d levels too high, so such a compound's gap is typically 0.6 to 1.1 eV too narrow, and can close.", "With spin–orbit coupling a gap in r²SCAN+rVV10 is usually too narrow, so it needn't be nearer the real one than the gap without."], "caution": "Some of these results are doubtful; see the notes after them.", "values": {"sites": {"Ag": {"Vzz_1e21_V_per_m2": 0.82, "asymmetry": 0.0}, "Cu": {"Vzz_1e21_V_per_m2": 1.01, "asymmetry": 0.0, "Vzz_axis": "along c", "isotope": "63Cu", "quadrupole_coupling_size_MHz": 5.39, "highest_NQR_line_MHz": 2.69}, "Al1": {"Vzz_1e21_V_per_m2": -0.46, "asymmetry": 0.0, "isotope": "27Al", "quadrupole_coupling_size_MHz": 1.63, "highest_NQR_line_MHz": 0.489}, "Al2": {"Vzz_1e21_V_per_m2": 0.35, "asymmetry": 0.0, "isotope": "27Al", "quadrupole_coupling_size_MHz": 1.25, "highest_NQR_line_MHz": 0.376}, "Te": {"Vzz_1e21_V_per_m2": -19.3, "asymmetry": 0.82}}}, "structure": {"cell": {"a": 6.161, "c": 12.047}, "sites": [["Ag", "2a", 0, 0, 0], ["Cu", "2c", 0, 0.5, 0.25], ["Al", "2b", 0, 0, 0.5], ["Al", "2d", 0, 0.5, 0.75], ["Te", "8g", 0.2372, 0.2445, 0.3693]], "relaxed_in": "r²SCAN+rVV10", "starting_structure": "a calculated one from the Open Quantum Materials Database"}, "ground_state": {"method": "r²SCAN+rVV10", "program": "dft", "energy_above_hull_meV_per_atom": 7, "magnetic_order": "none"}, "notes_on_the_results": {"notes": ["By Löwdin's projections, Cu's d orbitals hold 9.86 electrons, and dxy + dx²−y² − (dxz + dyz)/2 − dz² is 0.00, with z along the axis of Vzz. These counts move charge from anions to cations, so they compare only between sites with like neighbours, and to about 0.03 electron. A positive imbalance makes Vzz more positive, but uneven p orbitals, which aren't counted, often outweigh it.", "Where the asymmetry is near 1, Vzz's sign and axis say little."]}, "run_times": {"this_property": ["r²SCAN+rVV10 single point with electric field gradients (8 atoms, 200 k-points): 18 s on 4 vCPUs (AMD EPYC).", "r²SCAN+rVV10 single point (8 atoms, 200 k-points): 22 s on 4 vCPUs (AMD EPYC).", "Together these used 2.7 vCPU-minutes."]}}